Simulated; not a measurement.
{"material": "amorphous La₈₉Al₁₁ oxide", "nominal_atomic_percent": {"Al": 4.4, "La": 35.6, "O": 60.0}, "how_its_cells_were_made": "The learned potential PET-MAD-S 1.6 cooled 6 melts of about 100 atoms (starting temperature 3600 to 4100 K) at 80 to 270 K/ps, with its pressure corrected to DFT's, to 45% of their starting temperature, and then to 300 K in a few ps. VASP, in r²SCAN+rVV10 without spin, then relaxed each glass's atoms and volume at 0 K. Springs kept the hot anions from pairing. So fast a quench leaves more disorder than a real glass has, and the composition may really crystallise or unmix.", "cells": 6, "density": {"method": "The volume that VASP's r²SCAN+rVV10 gave after the learned potential's quench.", "known_error": "It was 4% from the measured density (root mean square) in 45 oxide glasses and dense films.", "g_per_cm3": 6.0}, "thermal_conductivity": {"method": "Calculated by the harmonic theory of Allen and Feldman, in r²SCAN+rVV10 without spin, by our plane-wave PAW DFT code. That relaxed each cell's atoms again at its volume, to 0.003 eV/Å, and found its force constants by perturbation theory, at 500 eV and Γ. They were interpolated to 4×4×4 wavevectors, with the long-ranged forces of the Born charges. A mode's diffusivity sums its couplings to the others by the heat flux, and we gave that sum's delta function a Gaussian's standard deviation of 0.79 to 0.81 meV, which is four spacings of the lower half of the modes. The modes have Bose–Einstein statistics, and the structure is frozen at every temperature. Anharmonicity, the long free paths of sound waves, any electrons' heat and a film's interfaces are left out.", "known_error": "It usually reads low, and it failed its check on films. For about 55 bulk oxide glasses at room temperature, it gave a median 0.8 of the measured value, and 0.65 to 1.1 for eight in ten. About a quarter of those were measured as diffusivities, which we multiplied by our own heat capacities. For 19 oxide and nitride films the median was 0.8 too, but that range was 0.5 to 1.6, and it predicted the changes between one laboratory's films no better than assuming none. In–Zn and In–Ga–Zn oxides read 0.45 to 0.75, and no oxide of Hf or Zr could be checked. Other temperatures are nearly unchecked, and the cold values can be much lower still, as Si₃N₄'s was at 100 K.", "numerical_tests": "In tests on three to fourteen oxide cells each, other k-points, a higher cutoff or HSE06 moved the value at 300 K by under 2%. Twice the atoms moved Al₂O₃'s by 2%, and SiO₂'s by −1 ± 8%. VASP's force constants, with our own sum, agreed within 3% in two cells.", "cautions": ["Some of these results are doubtful; see the notes after them."], "at_300_k_w_per_m_k": 0.717, "its_standard_error_over_the_cells": 0.01, "by_cell_at_300_k_w_per_m_k": {"1": 0.708, "2": 0.739, "3": 0.741, "4": 0.723, "5": 0.671, "6": 0.722}, "thermal_diffusivity_at_300_k_mm2_per_s": 0.344, "by_temperature_w_per_m_k": {"100 K": 0.437, "150 K": 0.562, "200 K": 0.638, "250 K": 0.686, "300 K": 0.717, "400 K": 0.753, "500 K": 0.772, "600 K": 0.783}, "notes_on_the_results": {"cautions": ["In cell 3, the Bragg reflections are near or over our limit for a glass, so there may be some crystalline order.", "In cells 3 and 4, some interpolated modes away from Γ are imaginary, and are left out."]}}, "minimum_thermal_conductivity": {"method": "Cahill and Pohl's formula, for comparison, with the speeds of sound from Voigt's averages of VASP's r²SCAN+rVV10 elastic constants. For those a learned potential proposed how the ions follow a strain.", "known_error": "For about 75 oxides and nitrides, the value at 300 K was a median 1.0 times the measured one, and 0.7 to 1.6 for eight in ten. Such cells' Young's moduli average about a fifth under the measured ones, so the speeds are probably a tenth low.", "longitudinal_and_transverse_speeds_km_per_s": [4.56, 2.27], "at_300_k_w_per_m_k": 0.72, "at_high_temperature_w_per_m_k": 0.78}, "thermodynamics": {"method": "Our harmonic sums over the same r²SCAN+rVV10 modes of our DFT code, at constant volume.", "known_error": "They weren't checked against measurements. They leave out anharmonicity, expansion, the glass transition and the configurational entropy.", "heat_capacity_j_per_g_k": {"100 K": 0.18, "150 K": 0.25, "200 K": 0.296, "250 K": 0.327, "300 K": 0.348, "400 K": 0.373, "500 K": 0.386, "600 K": 0.394}, "vibrational_entropy_at_300_k_j_per_k_and_mole_of_atoms": 26.0, "zero_point_energy_mev_per_atom": 51.3}, "vibrations": {"method": "Our sums over the same harmonic r²SCAN+rVV10 modes and Allen–Feldman diffusivities of our DFT code, with the cells pooled. A participation ratio is 1 where all atoms share a mode's energy equally.", "known_error": "They weren't checked against measurements. In four cells of various glasses, VASP's wavenumbers agreed within about 5 cm⁻¹ (root mean square). So small a cell describes the lowest band poorly, and overstates a localised mode's participation ratio.", "columns": ["per cent of the modes", "their mean diffusivity in mm²/s", "per cent of the conductivity at 300 K", "their mean participation ratio at Γ", "per cent of the infrared intensity at Γ, by the Born charges of every cell"], "by_wavenumber_per_cm": {"0 to 50": [3.4, 0.714, 8.4, 0.22, 0.5], "50 to 100": [12.3, 0.497, 20.9, 0.28, 1.9], "100 to 150": [13.1, 0.42, 18.5, 0.32, 5.0], "150 to 200": [11.8, 0.314, 12.1, 0.4, 12.3], "200 to 250": [10.5, 0.258, 8.5, 0.41, 22.1], "250 to 300": [10.6, 0.284, 9.0, 0.35, 20.8], "300 to 350": [9.8, 0.296, 8.2, 0.34, 14.7], "350 to 400": [7.5, 0.269, 5.4, 0.32, 7.2], "400 to 450": [3.8, 0.198, 1.9, 0.31, 2.8], "450 to 500": [4.7, 0.287, 3.1, 0.34, 1.8], "500 to 550": [5.2, 0.28, 3.0, 0.27, 1.8], "550 to 600": [1.9, 0.133, 0.5, 0.12, 0.7], "600 to 650": [0.7, 0.062, 0.1, 0.05, 1.0], "650 to 700": [1.7, 0.056, 0.1, 0.06, 2.0], "700 to 750": [1.5, 0.104, 0.2, 0.07, 2.5], "750 to 800": [1.3, 0.114, 0.2, 0.06, 2.3], "800 to 850": [0.3, 0.036, 0.0, 0.04, 0.4], "850 to 900": [0.1, 0.025, 0.0, 0.03, 0.1]}}, "dielectric_response": {"method": "Perturbation theory in r²SCAN+rVV10 by our DFT code, on a shifted 2×2×2 mesh, with the ions' part from the harmonic modes at Γ. One soft mode can dominate that part in a cell, so these are medians over every cell.", "known_error": "These weren't themselves checked against measurements. In 356 oxide cells both constants were a median 2% above those of a method in VASP, whose static constant erred by about 25% against measured oxides. That one was 1.6 to 1.8 times too high for five of nine films with much La or Zr, and only 0.4 to 0.6 of the four highest measured constants, those of Nb₂O₅, SrTa₂O₆, LaLuO₃ and a bismuth borate.", "electronic_dielectric_constant": 4.2, "static_dielectric_constant": 27.4, "mean_born_charges_e": {"Al": 2.56, "La": 4.05, "O": -2.58}}, "notes_on_the_results": {"remarks": ["1 of the 6 melts showed Bragg peaks at first, and ended amorphous only when cooled again, faster."]}, "run_times": ["r²SCAN+rVV10 relaxation, perturbation theory with a field and Allen–Feldman sums in our DFT code, 6 runs (100 atoms): 600 to 827 s each on 16 vCPUs (AMD EPYC)."]}